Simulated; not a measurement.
{"formula": "YSc2Au4In", "space_group": "R-3m", "property": "relaxed structure and formation energy", "method": {"name": "r²SCAN", "program": "our DFT code", "known_error": "On alloys and other crystals with few anions or none in our tests, it missed measured formation enthalpies by 0.05 eV per atom and volumes by 1.5% on average. Its competing phases and elements may have used any of our builds. Put on one zero, their energies agreed within 0.13 meV per atom in nine of ten, but about one magnetic run in fifty ended in another state."}, "notes": ["The values with spin–orbit coupling rest on a further run, with no atom moved. All the others leave it out. In our tests on six compounds, our DFT code and VASP differed by 0.01 eV per atom on average in the coupling's effect on the formation energy.", "The hull is built from a list of measured and predicted phases of these elements, in the same method. Most of those were relaxed by a learned potential and then loosely by DFT, which in a few left the potential's cell as it was.", "In our tests the cohesive energies of 22 transition metals missed by 0.4 eV per atom on average, and a compound carries its elements' errors in proportion.", "The states at the Fermi level are averaged over about 0.1 eV.", "A label such as Au1 counts that element's sites, in the structure's order.", "Our list of phases has no other structure of this formula, so none was compared."], "structure": {"cell": {"a": 4.755, "c": 25.076}, "sites": [["Y", "3a", 0, 0, 0], ["Sc", "6c", 0, 0, 0.2422], ["Au", "6c", 0, 0, 0.1187], ["Au", "6c", 0, 0, 0.3849], ["In", "3b", 0, 0, 0.5]], "relaxed_in": "r²SCAN", "before_relaxation": {"source": "a calculated one from the Alexandria database", "space_group": "R-3m", "cell": {"a": 4.852, "c": 24.432}, "sites": [["Y", "3a", 0, 0, 0], ["Sc", "6c", 0, 0, 0.2436], ["Au", "6c", 0, 0, 0.1204], ["Au", "6c", 0, 0, 0.375], ["In", "3b", 0, 0, 0.5]]}}, "values": {"formation_energy_eV_per_atom": -0.774, "energy_above_hull_meV_per_atom": 96, "cohesive_energy_eV_per_atom": 4.31, "band_gap_eV": 0.0, "states_at_fermi_level_per_eV_per_atom": 0.46, "unenhanced_sommerfeld_coefficient_mJ_per_K2_per_mol_of_atoms": 1.08, "density_g_per_cm3": 10.97, "volume_Å3_per_atom": 20.46, "magnetic_order": "none", "formation_energy_with_spin_orbit_eV_per_atom": -0.796, "band_gap_with_spin_orbit_eV": 0.0, "states_at_fermi_level_with_spin_orbit_per_eV_per_atom": 0.48, "dimensions_of_bonding": 3, "is_polar": false, "nearest_neighbours_Å": {"Sc–Au": 2.83, "Au–In": 2.89, "Y–Au": 2.98}, "neighbours": {"Y": "8 Au (2 at 2.98 and 6 at 3.03 Å) and 6 Sc at 3.57 Å", "Sc": "8 Au (7 at 2.83 to 3.10 and 1 at 3.58 Å), 3 In at 3.34 Å and 3 Y at 3.57 Å", "Au1": "4 Sc (3 at 2.83 and 1 at 3.10 Å), 1 Y at 2.98 Å, 3 In at 3.00 Å and 3 Au at 3.22 Å", "Au2": "1 In at 2.89 Å, 4 Sc (3 at 2.92 and 1 at 3.58 Å), 3 Y at 3.03 Å and 3 Au at 3.22 Å", "In": "8 Au (2 at 2.89 and 6 at 3.00 Å) and 6 Sc at 3.34 Å"}, "lowest_mixture_of_other_formulas": [{"formula": "ScAu2", "space_group": "I4/mmm", "share_of_atoms": 0.375, "formation_energy_eV_per_atom": -0.874, "structure_is_from": "the Materials Project"}, {"formula": "Sc2Au2In", "space_group": "P4_2/mnm", "share_of_atoms": 0.312, "formation_energy_eV_per_atom": -0.825, "structure_is_from": "the Materials Project"}, {"formula": "Y2Au2In", "space_group": "P4/mbm", "share_of_atoms": 0.312, "formation_energy_eV_per_atom": -0.911, "structure_is_from": "the Materials Project"}], "energy_above_that_mixture_meV_per_atom": 96}, "notes_on_the_results": {"notes": ["DFT reaches this structure both by itself and after a learned potential has taken the relaxation's first steps. No distortion of lower symmetry was looked for, except any that an order of spins or orbitals brings, so the crystal may be unstable against one.", "The formation energy is relative to hcp Y (ferromagnetic in r²SCAN, unlike the real metal; the moments lower that metal by about 40 meV per Y atom), hcp Sc (ferromagnetic in r²SCAN, unlike the real metal; the moments lower that metal by about 40 meV per Sc atom), fcc Au and tetragonal In.", "No lower state came from starting with parallel or opposed spins."]}, "run_times": {"relaxation_and_ground_state": ["The learned potential PET-MAD, first guess at the structure, which DFT may not use (8 atoms): 10 s on 4 vCPUs (AMD EPYC).", "Our DFT code, r²SCAN single point, 9 runs (8 atoms): from 7 s (242 k-points, light settings) to 15 s (242 k-points, spin-polarised, light settings) on 4 vCPUs (AMD EPYC), summing to 99 s.", "Our DFT code, r²SCAN single point, 4 runs (16 atoms, spin-polarised, light settings): from 9 s (121 k-points) to 26 s (128 k-points) on 16 vCPUs (AMD EPYC), summing to 66 s.", "Our DFT code, r²SCAN relaxation, 3 runs (8 atoms): from 10 s (108 k-points, 4 steps) to 32 s (256 k-points, 9 steps) on 4 vCPUs (AMD EPYC), summing to 73 s.", "Our DFT code, r²SCAN single point with band energies (8 atoms, 256 k-points, bands at 154 k-points): 10 s on 16 vCPUs (AMD EPYC).", "Our DFT code, r²SCAN single point with density of states (8 atoms, 108 k-points, 864-point k-mesh for the density of states): 13 s on 4 vCPUs (AMD EPYC).", "Our DFT code, r²SCAN+SOC single point with density of states (8 atoms, 108 k-points, 864-point k-mesh for the density of states): 17 s on 16 vCPUs (AMD EPYC).", "Together these used 38 vCPU-minutes."]}}